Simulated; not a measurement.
{"formula": "Tl3PbCd2F9", "space_group": "P-3m1", "property": "refractive index and optical absorption", "method": {"name": "r²SCAN by independent particles, moved to HSE06's gap, without excitons, local fields, phonons or spin–orbit coupling", "program": "dft", "known_error": "In our tests on 54 crystals with direct gaps over 1.2 eV, it missed the refractive index measured below the gap by 3% on average, while Abbe numbers were about a quarter too high, and absorption near the edge was often only half the measured."}, "notes": ["If p, d or f levels of Tl and Pb form a band edge, spin–orbit coupling mixes them, which can brighten a weak or forbidden transition, though not one that parity forbids, and can shrink the spread between polarisations.", "The onsets share the error of HSE06's gap. In our tests on ten halides of Tl or Pb, HSE06 without spin–orbit coupling missed the measured gap by 0.3 eV on average, either way.", "In our tests on five halides of Tl or Pb, HSE06's gap with the coupling was 0.4 to 1.0 eV narrower than the measured one.", "Coordinates of k are in the reciprocal axes of the conventional cell.", "The remaining notes are on the crystal's structure and ground state.", "Without spin–orbit coupling, the gap in r²SCAN of a halide of Tl or Pb is typically about 10% too narrow.", "With spin–orbit coupling a gap in r²SCAN is usually too narrow, so it needn't be nearer the real one than the gap without."], "caution": "Some of these results are doubtful; see the notes after them.", "structure": {"cell": {"a": 6.296, "c": 8.206}, "sites": [["Tl", "1a", 0, 0, 0], ["Tl", "2d", "1/3", "2/3", 0.2665], ["Pb", "1b", 0, 0, 0.5], ["Cd", "2d", "1/3", "2/3", 0.8359], ["F", "3e", 0.5, 0, 0], ["F", "6i", 0.1629, 0.8371, 0.6989]], "relaxed_in": "r²SCAN", "starting_structure": "a calculated one from the Alexandria database"}, "values": {"refractive_index_at_long_wavelengths": 1.77, "electronic_permittivity": 3.12, "refractive_index_at_589_nm": 1.8, "birefringence_at_long_wavelengths": 0.006, "birefringence_at_589_nm": 0.005, "abbe_number": 30, "onset_of_direct_absorption_at_1_per_μm_eV": 4.47, "onset_above_band_gap_eV": 0.06, "onset_of_direct_absorption_at_10_per_μm_eV": 5.68, "direct_absorption_at_589_nm_per_μm": 0, "efficiency_of_an_ideal_solar_cell_0.5_μm_thick_by_direct_absorption_percent": 0.0}, "ground_state": {"method": "r²SCAN", "program": "dft", "energy_above_hull_meV_per_atom": 40, "magnetic_order": "none"}, "notes_on_the_results": {"notes": ["Every transition is moved up by 0.88 eV, which makes the least direct gap 4.42 eV, as in HSE06. That is also its band gap, to within 0.02 eV.", "The transition across r²SCAN's least direct gap, at a point near k = (0.34, 0.31, 0.5), is weak: its Kane energy 2|p|²/m is 0.44 eV, as a mean over polarisations (0.66 across c and 0.01 along c). That is summed over the 2 transitions within about 0.03 eV of the lowest. The first transition at that point whose mean Kane energy is 1 eV or more lies 1.18 eV higher.", "Some polarisation reaches 1 per μm at 4.44 eV, and at 4.59 eV all of them do, a spread of 0.15 eV. By axis, it is first reached at 4.44 eV across c and 4.59 eV along c.", "Up to 11 eV, the mean ε₂, smoothed by 0.1 eV, has peaks of 0.57 at 5.0 eV, 4.6 at 7.5 eV, 3.5 at 8.4 eV and 3.4 at 9.1 eV.", "Spin–orbit coupling, which is left out, narrows the least direct gap by 0.20 eV, and may move the onsets by as much."]}, "run_times": {"this_property": ["HSE06 single point with band energies (15 atoms, 18 k-points, bands at 4 k-points): 27 s on 16 vCPUs (Intel Xeon).", "r²SCAN single point with independent-particle optics (15 atoms, 72 k-points, 134 bands, k·p interpolation between the k-points): 36 s on 4 vCPUs (Intel Xeon).", "r²SCAN single point with independent-particle optics (15 atoms, 72 k-points, 1 k-point for the optics, 30 empty bands): 11 s on 4 vCPUs (Intel Xeon).", "Together these used 10 vCPU-minutes."]}}